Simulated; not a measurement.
{"formula": "Y3AlO6", "space_group": "Cmc2_1", "property": "Seebeck coefficient against doping and temperature", "of": {"carriers": "electrons"}, "method": {"name": "Boltzmann equation at a constant relaxation time, on HSE06's bands with spin–orbit coupling, as our own script fitted them to its levels and r²SCAN's", "program": "The DFT code and BoltzTraP2 26.3.1"}, "notes": ["BoltzTraP2 interpolated the bands from 151 k-points that symmetry leaves distinct, and misses further points near the edges by about 1 meV.", "Each mass is that of one parabolic band with as many electrons and the same conductivity or Seebeck coefficient.", "The values without an axis are for grains of all orientations side by side.", "While one sign of carrier conducts, the coefficient depends on how the relaxation time changes with energy, and not on its length. The second set of values has scattering in proportion to the density of states, which in doped crystals missed measurements by more, nearly always falling short, and sometimes had the wrong sign.", "Doping only moves the Fermi level in the static crystal's bands, which is crude at 10²¹ per cm³. Phonon drag and polarons are left out, and whether the crystal can be so doped or so heated isn't calculated.", "The remaining notes are on the crystal's structure and ground state.", "The gap in r²SCAN is typically 20 to 30% too narrow, by our tests."], "caution": "Some of these results are doubtful; see the notes after them.", "structure": {"cell": {"a": 8.818, "b": 11.051, "c": 5.355}, "sites": [["Y", "4a", 0, 0.1032, 0], ["Y", "8b", 0.1927, 0.3941, 0.0447], ["Al", "4a", 0, 0.3056, 0.5813], ["O", "4a", 0, 0.2864, 0.2539], ["O", "4a", 0, 0.4548, 0.7065], ["O", "8b", 0.153, 0.238, 0.7453], ["O", "8b", 0.1605, 0.0157, 0.2738]], "relaxed_in": "r²SCAN", "starting_structure": "a calculated one from the Materials Project"}, "values": {"net_doping_per_cm3": [1e+18, 1e+19, 1e+20, 1e+21], "seebeck_coefficient_microvolt_per_K": {"300 K": [-417, -227, -89, -66], "600 K": [-556, -362, -197, -107], "900 K": [-661, -464, -279, -136]}, "seebeck_coefficient_with_scattering_by_density_of_states_microvolt_per_K": {"300 K": [-355, -167, -16, 30], "600 K": [-457, -261, -81, 32], "900 K": [-539, -342, -151, 0]}, "seebeck_coefficient_by_axis_microvolt_per_K": {"a": {"300 K": [-427, -238, -107, -75], "600 K": [-582, -388, -222, -114], "900 K": [-680, -483, -296, -137]}, "b": {"300 K": [-416, -225, -82, -10], "600 K": [-531, -336, -161, -44], "900 K": [-616, -419, -230, -82]}, "c": {"300 K": [-402, -209, -53, -106], "600 K": [-529, -335, -177, -153], "900 K": [-665, -469, -292, -183]}}, "conductivity_over_relaxation_time_1e18_per_ohm_m_s": {"300 K": [0.047, 0.46, 3.6, 15], "600 K": [0.031, 0.3, 2.5, 13], "900 K": [0.019, 0.19, 1.7, 11]}, "conductivity_over_relaxation_time_by_axis_1e18_per_ohm_m_s": {"a": {"300 K": [0.06, 0.6, 5.3, 30], "600 K": [0.046, 0.45, 4.1, 26], "900 K": [0.031, 0.31, 2.9, 21]}, "b": {"300 K": [0.047, 0.45, 3.5, 8.9], "600 K": [0.028, 0.28, 2.2, 7.4], "900 K": [0.015, 0.14, 1.3, 6.0]}, "c": {"300 K": [0.035, 0.33, 2.0, 6.1], "600 K": [0.019, 0.18, 1.3, 6.6], "900 K": [0.011, 0.11, 0.94, 6.5]}}, "fermi_level_above_the_conduction_band_bottom_eV": {"300 K": [-0.06, 0.01, 0.11, 0.26], "600 K": [-0.2, -0.08, 0.06, 0.23], "900 K": [-0.39, -0.21, -0.02, 0.19]}, "conductivity_mass_in_electron_masses": {"300 K": [0.6, 0.61, 0.79, 1.9], "600 K": [0.91, 0.93, 1.1, 2.1], "900 K": [1.5, 1.5, 1.6, 2.5]}, "seebeck_mass_in_electron_masses": {"300 K": [0.55, 0.56, 0.68, 2.3], "600 K": [0.81, 0.83, 1.0, 2.0], "900 K": [1.2, 1.2, 1.3, 1.8]}, "highest_power_factor_over_relaxation_time_1e10_W_per_m_K2_s": {"300 K": 6.6, "600 K": 16, "900 K": 21}, "doping_at_that_power_factor_per_cm3": {"300 K": 1e+21, "600 K": 1e+21, "900 K": 8e+20}, "seebeck_coefficient_at_that_power_factor_microvolt_per_K": {"300 K": -66, "600 K": -109, "900 K": -149}, "with_a_coefficient_of_at_least_100_microvolt_per_K": {"highest_power_factor_over_relaxation_time_1e10_W_per_m_K2_s": {"300 K": 2.9}, "doping_at_that_power_factor_per_cm3": {"300 K": 4e+19}, "seebeck_coefficient_at_that_power_factor_microvolt_per_K": {"300 K": -129}}, "gap_of_these_bands_eV": 6.07}, "ground_state": {"method": "r²SCAN", "program": "dft", "energy_above_hull_meV_per_atom": 15, "magnetic_order": "none"}, "notes_on_the_results": {"notes": ["The bands are r²SCAN's, corrected by a fit to HSE06's own levels at 38 k-points. Near the edges the fit misses a point that is left out of it by about 5 meV, on average.", "The bands have a gap of 6.07 eV, against a gap of 5.11 eV in r²SCAN with spin–orbit coupling.", "Within 0.3 eV of their bottom, the conduction bands have minima at Γ (one valley).", "The highest power factor is sought among the dopings of 10¹⁷ to 10²¹ per cm³ that give the coefficient the carriers' own sign, and leave the Fermi level within 0.5 eV of the gap. At 300 K it is still rising at one of those limits. At 300 K its coefficient is under 100 μV/K in size, so the carriers' own conduction of heat would leave a poor thermoelectric.", "The remaining notes are on the crystal's structure and ground state.", "Learned potentials relaxed some other structures of this formula and put them higher, and DFT didn't calculate them, so one may still be lower."], "on_the_method": {"known_error": "In our only tests with gaps over 1 eV in r²SCAN, on three oxides and TiCoSb, whose gaps reach 2.2 eV, it fell short of all 14 measured coefficients, typically by a third."}}, "run_times": {"this_property": ["r²SCAN+SOC single point with band energies, 7 runs (20 atoms, 48 k-points): from 18 s (bands at 8 k-points) to 57 s (bands at 71 k-points) on 16 vCPUs, summing to 4.1 min.", "Gaussian-process model of a hybrid's correction to the bands, 3 runs: 2 to 3 s each on 4 vCPUs (AMD EPYC), summing to 7 s.", "HSE06+SOC single point with band energies, 3 runs (20 atoms, 3×3×3 k-mesh, light settings): from 2.5 min to 2.6 min (both of those: bands at 9 k-points) on 32 vCPUs (AMD EPYC), summing to 7.7 min.", "BoltzTraP2, band interpolation and Boltzmann transport (20 atoms, 32 bands, 151 irreducible k-points): 10 s on 4 vCPUs (AMD EPYC).", "BoltzTraP2, band interpolation and search for valleys (20 atoms, 32 bands, 151 irreducible k-points): 3 s on 4 vCPUs (AMD EPYC).", "Together these used 5.2 vCPU-hours."]}}